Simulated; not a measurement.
{"formula": "Li2HgI4", "space_group": "I-42m", "property": "relaxed structure and formation energy", "method": {"name": "r²SCAN+rVV10", "program": "dft"}, "notes": ["A learned potential took the relaxation's first steps, and DFT finished it. No distortion of lower symmetry was looked for, except any that an order of spins or orbitals brings, so the crystal may be unstable against one.", "The values with spin–orbit coupling rest on a further run, with no atom moved. All the others leave it out.", "The hull is built from a list of measured and predicted phases of these elements, in the same method. Most of those were relaxed by a learned potential and then loosely by DFT, which in a few left the potential's cell as it was.", "The formation energy is relative to bcc Li, solid Hg and solid I₂.", "The gap of a halide in r²SCAN+rVV10 is typically 25 to 35% too narrow, by our tests.", "With spin–orbit coupling a gap in r²SCAN+rVV10 is usually too narrow, so it needn't be nearer the real one than the gap without."], "values": {"formation_energy_eV_per_atom": -0.913, "energy_above_hull_meV_per_atom": 9, "cohesive_energy_eV_per_atom": 2.31, "band_gap_eV": 2.4, "gap_is_direct": true, "least_direct_gap_eV": 2.4, "density_g_per_cm3": 4.82, "volume_Å3_per_atom": 35.55, "magnetic_order": "none", "formation_energy_with_spin_orbit_eV_per_atom": -0.904, "band_gap_with_spin_orbit_eV": 2.11, "least_direct_gap_with_spin_orbit_eV": 2.11, "dimensions_of_bonding": 3, "is_polar": false, "nearest_neighbours_Å": {"Li–I": 2.74, "Hg–I": 2.83}, "neighbours": {"Li": "4 I at 2.74 Å [LiI₄ tetrahedron]", "Hg": "4 I at 2.83 Å [HgI₄ tetrahedron, angles 107 to 114°]", "I": "2 Li at 2.74 Å and 1 Hg at 2.83 Å"}, "lowest_mixture_of_other_formulas": [{"formula": "LiI", "space_group": "Fm-3m", "share_of_atoms": 0.571, "formation_energy_eV_per_atom": -1.365, "structure_is_from": "the Materials Project"}, {"formula": "HgI2", "space_group": "Cmc2_1", "share_of_atoms": 0.429, "formation_energy_eV_per_atom": -0.332, "structure_is_from": "the Materials Project"}], "energy_above_that_mixture_meV_per_atom": 9}, "structure": {"cell": {"a": 6.33, "c": 12.419}, "sites": [["Li", "4d", 0, 0.5, 0.25], ["Hg", "2a", 0, 0, 0], ["I", "8i", 0.2346, 0.2346, 0.3766]], "relaxed_in": "r²SCAN+rVV10", "before_relaxation": {"source": "a calculated one, made by putting other elements into a structure from the Materials Project or the Crystallography Open Database and relaxing it with the learned potential PET-OMat", "space_group": "I-42m", "cell": {"a": 6.538, "c": 12.763}, "sites": [["Li", "4d", 0, 0.5, 0.25], ["Hg", "2a", 0, 0, 0], ["I", "8i", 0.2444, 0.2444, 0.3727]]}}, "notes_on_the_results": {"notes": ["Through its 4 I, Li shares corners with 4 Li (Li–I–Li 110°) and 4 Hg. Through its 4 I, Hg shares corners with 8 Li.", "Another structure of this formula, one from OQMD in space group I-4, is level with the crystal, and has nearly the same volume.", "No moments survive from a start with parallel spins.", "The band gap is direct, at Γ."], "on_the_method": {"known_error": "On compounds with a large volume per atom in our tests, it missed measured formation enthalpies by 0.06 eV per atom and volumes by 1.7% on average. Its competing phases and elements may have used any of our builds. Put on one zero, their energies agreed within 0.13 meV per atom in nine of ten, but about one magnetic run in fifty ended in another state."}}, "run_times": {"relaxation_and_ground_state": ["The learned potential PET-MAD, first guess at the structure, which DFT may not use (7 atoms): 13 s on 4 vCPUs (AMD EPYC).", "r²SCAN+rVV10 single point, 2 runs (7 atoms, 32 k-points): 4 s and 12 s (spin-polarised) on 4 vCPUs (Intel Xeon 6975P-C).", "r²SCAN+rVV10 relaxation, 2 runs (7 atoms): 12 s (32 k-points, 7 steps) and 18 s (147 k-points, 2 steps) on 4 vCPUs.", "r²SCAN+rVV10 single point with band energies, 2 runs (7 atoms, 36 k-points): 4 s (bands at 3 k-points) and 12 s (bands at 39 k-points) on 4 vCPUs.", "r²SCAN+rVV10+SOC single point with band energies, 2 runs (7 atoms, 32 k-points): 19 s (bands at 8 k-points) and 32 s (with a search for the band edges over many further k-points) on 4 vCPUs (Intel Xeon).", "Together these used 8.4 vCPU-minutes."]}}